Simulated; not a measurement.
{"step": "Al(CH3CH(CH2)CH3)2Cl* → Al(CH3CH(CH2)CH3)2* + Cl*", "abbreviations": {"CH3CH(CH2)CH3": "isobutyl, C4H9"}, "face": "Al₃Ti(110)", "about": "Part of a network of reactions for the thermal atomic layer deposition of Al3Ti on itself. The slab was cut from the crystal at rev-vdW-DF2's lattice (a = 3.833, c = 8.610 Å), and is 8.1 Å thick, with its lowest 57% of atoms held and Al outermost. In rev-vdW-DF2 it had the lowest surface energy of 23 endings of 9 low-index faces that aren't polar, each in its smallest cell, at chemical potentials midway between those of the film's equilibria with its two neighbouring solids. In rev-vdW-DF2's tests of this slab with Cl, CO and an adatom, a finer k-mesh than the energies' moved an energy of adsorption by up to 0.03 eV (1.9%), a wider cell (where the site was the same) by 0.007 eV (0.5%), and more held layers by 0.07 eV (4.5%), where the percentages are of those energies' mean size.", "method": "Plane-wave PAW DFT in our DFT code. rev-vdW-DF2 made the structures and vibrations, from starts that learned potentials proposed, and r²SCAN+rVV10, optB88-vdW and RPBE are single points on those structures. optB88-vdW is close kin to rev-vdW-DF2, so their agreement shows little, and RPBE has no dispersion, so it binds large fragments too weakly. A star marks what is adsorbed. Each fragment is alone in its cell on a clean face, where a film that grows is crowded and rough. Energies are electronic, with no zero-point energy unless they say so. The slab is Al88Ti24, with its lowest 64 atoms held, in a cell of 1.87 nm² by 27.5 Å, with a dipole correction. Its k-mesh is 2×2 shifted for structures and 2×2 shifted for energies, which are extrapolated from a Gaussian smearing of 0.2 eV. Each energy had a search for lower electronic states. rev-vdW-DF2's also tested for a magnet, and the other methods have spin only where it found one. Wavenumbers are with the slab held still, so by the reduced mass the stretch of a bond to one of its atoms is too low, by up to about half where that atom is much the lighter. Reactants and products are each at their lowest found, and apart, from runs that aren't among those timed here. Free molecules and solids were relaxed in rev-vdW-DF2 too, in cells and meshes of their own, and each method has one cutoff for them and the slab. Atoms count as bonded within 1.22 times the sum of their covalent radii plus 0.1 Å, and hollows of different stacking aren't told apart.", "search": "The learned potential PET-MAD began 18 scans and 40 guesses with the bonds half made, and refined the lowest, which it also tried at 24 other places. Another learned potential climbed from 32 copies of the lowest tops. DFT tried 3 of the lowest paths, and a lower one may exist. Moves between sites and conformers are taken to be faster than the step. One calculator jumped between all these structures, which is the likely cause of any warning on its trajectory's energy.", "known_errors": ["Against 15 barriers of small molecules on Ru, Rh, Ir and NiAl, derived from measurements (three are those of functionals that match molecular beams, one of them RPBE), the mean absolute error was 0.41 eV (46% of the mean size) in rev-vdW-DF2, 0.50 (55%) in r²SCAN+rVV10, 0.35 (39%) in optB88-vdW and 0.16 (18%) in RPBE. On average rev-vdW-DF2 put the 7 from the gas 0.56 eV (77%) too low, the 5 splittings on the surface 0.29 eV (31%) too low and the 3 recombinations 0.28 eV (22%) too high. In rev-vdW-DF2, 29 differences between them of over 0.2 eV (0.87 on average) were 58% off, and 86% had the right sign. So rev-vdW-DF2 missed our pass mark (0.2 eV and 25%, with differences under 50% off and 85% right in sign). RPBE met it. Trends between faces are barely tested. No measured case had a halogen, a precursor or a large ligand, or was on Mo or a silicide.", "In all 26 whole reactions that were checked against tabulated enthalpies (of metal halides, carbonyls and RuO₄), all four methods put the way from the gaseous precursor to the film too far uphill, by a mean 1.6 to 1.9 eV a molecule (47% to 57% of the mean size). Their spread doesn't show this error, and how it's shared among the steps is unknown.", "A random 162 steps were searched again on PET-MAD alone, about three times as hard and from another seed. In rev-vdW-DF2 its top was over 0.1 eV lower (about 14% of a typical barrier) in 24, and that much higher in 11. Only 10 of the lower ones were converged saddles that lead to the products, and those were at most 0.5 eV lower.", "As a test of the program alone, VASP made r²SCAN+rVV10 single points on the same structures for 1099 steps of smaller fragments without spin. Its barriers differed from our DFT code's by a mean 0.004 eV (0.6% of their mean size), and by at most 0.03."], "outcome": "The top is a saddle that was converged on DFT's forces, with a negative curvature along its mode. DFT relaxations from its two sides gave the structures before and after it. Those could stop at 0.05 eV/Å, so either may be a shelf and no true minimum.", "top_above_the_reactants_eV": {"r²SCAN+rVV10": 0.39, "RPBE": 0.34}, "top_above_the_free_molecule_eV": {"r²SCAN+rVV10": -1.19, "optB88-vdW": -1.14, "RPBE": 0.36, "signs": "differ, but only by RPBE's"}, "reaction_energy_eV": {"rev-vdW-DF2": 0.1, "r²SCAN+rVV10": 0.15, "optB88-vdW": 0.07, "RPBE": -0.18, "range": "0.33 eV, 264% of their mean size (0.08 eV without RPBE)", "signs": "differ, but only by RPBE's"}, "rates": {"about": "By transition-state theory, at kT/h over the highest in free energy of the top and the two sides, with no tunnelling, diffusion or count of equivalent paths. Where two fragments meet, a constant is per site, and is to be multiplied by both coverages. The adsorbate's atoms vibrate harmonically on a rigid slab, with imaginary modes and those under 50 cm⁻¹ raised to that, which understates the entropy of what is loosely bound.", "°C": [200, 300, 400], "forward": {"rev-vdW-DF2_zero_point_change_to_the_top_eV": -0.01, "rev-vdW-DF2_prefactor_over_the_top_at_300_°C_per_s": "3.0e+12", "log10_rate_constant_per_s": {"rev-vdW-DF2": [8.8, 9.5, 9.9], "r²SCAN+rVV10": [8.4, 9.2, 9.7], "optB88-vdW": [8.8, 9.5, 9.9], "RPBE": [8.9, 9.5, 10.0], "range": [0.5, 0.3, 0.3], "range_without_RPBE": [0.4, 0.3, 0.2]}}, "backward": {"rev-vdW-DF2_zero_point_change_to_the_top_eV": 0.0, "rev-vdW-DF2_prefactor_over_the_top_at_300_°C_per_s": "4.6e+11", "log10_rate_constant_per_s": {"rev-vdW-DF2": [9.0, 9.5, 9.8], "r²SCAN+rVV10": [9.1, 9.5, 9.8], "optB88-vdW": [8.7, 9.2, 9.6], "RPBE": [6.0, 7.0, 7.7], "range": [3.1, 2.5, 2.1], "range_without_RPBE": [0.4, 0.3, 0.2]}}, "from_the_gas": {"about": "Of an ideal gas that is trapped at every collision, and then either leaves or takes this step, on 15 sites a nm².", "collisions_per_site_and_s_at_10_Pa": [6100.0, 5500.0, 5100.0], "log10_chance_per_collision": {"rev-vdW-DF2": [0.0, 0.0, 0.0], "r²SCAN+rVV10": [0.0, 0.0, 0.0], "optB88-vdW": [0.0, 0.0, 0.0], "RPBE": [-10.6, -9.8, -9.2], "range": [10.6, 9.8, 9.2], "range_without_RPBE": [0.0, 0.0, 0.0]}}}, "in_rev-vdW-DF2": {"apart": {"Al(CH3CH(CH2)CH3)2Cl*": "Al to 3 Al and 1 Ti; C to 1 Al; Cl to 1 Al", "Al(CH3CH(CH2)CH3)2*": "Al to 4 Al and 1 Ti", "Cl*": "Cl to 2 Al"}, "along_the_path": {"before": {"eV_against_the_top_on_the_structures_mesh": -0.19, "parting_Al1–Cl28_Å": 2.43, "bonded": "Al to 3 Al and 1 Ti; C to 1 Al; Cl to 1 Al"}, "top": {"eV_against_the_top_on_the_structures_mesh": 0.0, "parting_Al1–Cl28_Å": 3.24, "bonded": "Al to 3 Al and 1 Ti; C to 1 Al; Cl to 2 Al"}, "after": {"eV_against_the_top_on_the_structures_mesh": -0.01, "parting_Al1–Cl28_Å": 3.53, "bonded": "Al to 3 Al and 1 Ti; C to 1 Al; Cl to 2 Al"}}, "at_the_top": {"bonds_to_the_slab_Å": {"Al1–Al(s)": [2.66, 2.93, 3.06], "Al1–Ti(s)": [2.8], "C2–Al(s)": [2.42], "Cl28–Al(s)": [2.35, 2.68]}, "own_bonds_Å": {"Al1–C2": 2.16, "C2–C5": 1.55, "C5–C7": 1.53, "C5–C11": 1.53, "Al1–C15": 2.01, "C15–C18": 1.54, "C18–C20": 1.53, "C18–C24": 1.53}, "bader_charge_e": -1.17, "bader_charges_e": {"Al1": 1.26, "C2": -0.77, "C5": 0.09, "C7": 0.02, "C11": 0.01, "C15": -0.66, "C18": 0.07, "C20": 0.02, "C24": 0.02, "Cl28": -0.85}, "work_function_eV": {"clean": 4.31, "with_it": 4.17}, "d_band_centre_of_the_bonded_atoms_when_clean_eV": 1.23, "largest_move_of_a_slab_atom_Å": 0.1, "wavenumbers_cm-1": "47i 38 42 52 61 69 75 87 91 107 139 164 176 198 206 229 244 272 277 295 334 341 368 381 385 415 490 534 615 651 780 799 892 905 924 930 938 940 983 1002 1040 1048 1140 1148 1151 1172 1178 1214 1297 1298 1302 1320 1335 1342 1351 1361 1366 1384 1425 1430 1434 1435 1445 1448 1451 1454 2766 2837 2861 2862 2875 2892 2913 2918 2938 2960 2963 2971 2983 2985 2988 2988 3002 3013", "structure_Å": "Al1 0.00 0.00 1.53; C2 0.34 1.91 2.48; H3 1.23 1.42 2.93; H4 0.83 2.80 2.01; C5 -0.54 2.48 3.62; H6 0.08 3.23 4.15; C7 -0.93 1.42 4.66; H8 -1.60 0.66 4.22; H9 -0.05 0.92 5.08; H10 -1.47 1.90 5.49; C11 -1.78 3.21 3.11; H12 -2.43 2.54 2.52; H13 -1.49 4.07 2.48; H14 -2.38 3.61 3.94; C15 0.28 -1.40 2.94; H16 -0.02 -1.04 3.93; H17 -0.45 -2.21 2.70; C18 1.69 -2.02 3.02; H19 2.04 -2.26 1.99; C20 2.70 -1.04 3.62; H21 2.80 -0.12 3.02; H22 3.71 -1.50 3.68; H23 2.40 -0.75 4.64; C24 1.68 -3.33 3.82; H25 2.68 -3.78 3.85; H26 0.99 -4.06 3.37; H27 1.35 -3.15 4.85; Cl28 -3.17 -0.36 2.11; Ti(s) -0.03 -0.34 -1.25; Al(s) -2.41 -1.19 0.05; Al(s) 2.41 0.47 -0.06; Al(s) 0.20 2.23 0.08; Al(s) -4.58 0.53 0.01"}}, "notes": ["Whatever has over nine atoms other than H is in a wider cell than the rest. Each energy is taken against its own cell's clean slab.", "No barrier was sought between the gas and its adsorbed state."], "run_times": ["a search for a fragment's poses with the learned potential PET-MAD (140 atoms): 1,749 s on 16 vCPUs (Intel Xeon).", "a search for a step's saddles with the learned potential PET-MAD (140 atoms): 789 s on 16 vCPUs (AMD EPYC).", "rev-vdW-DF2 search for a saddle and its ends in our DFT code, with the learned potential PET-MAD choosing the steps (140 atoms): 2,960 s on 16 vCPUs (Intel Xeon).", "rev-vdW-DF2 relaxation of a slab in our DFT code (112 atoms): 39 s on 16 vCPUs (AMD EPYC).", "rev-vdW-DF2 single point on a slab in our DFT code, with a search for lower electronic states, 3 runs (112 to 140 atoms): 21 to 260 s each on 16 vCPUs (AMD EPYC, Intel Xeon).", "r²SCAN+rVV10 single point on a slab in our DFT code, with a search for lower electronic states, 2 runs (112 to 140 atoms): 121 to 203 s each on 16 vCPUs (AMD EPYC, Intel Xeon).", "optB88-vdW single point on a slab in our DFT code, with a search for lower electronic states, 2 runs (112 to 140 atoms): 41 to 110 s each on 16 vCPUs (AMD EPYC, Intel Xeon).", "RPBE single point on a slab in our DFT code, with a search for lower electronic states, 2 runs (112 to 140 atoms): 27 to 49 s each on 16 vCPUs (AMD EPYC).", "searches for saddles and their ends with a learned potential, and not DFT (140 atoms): 27 s on one shared H100.", "rev-vdW-DF2 force constants of an adsorbate by finite differences in our DFT code, 5 runs (140 atoms): 1,239 to 2,252 s each on 16 vCPUs (Intel Xeon)."]}